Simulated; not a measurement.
{"conductor": "Mo (bcc)", "boundary": "Σ9 (114)[1-10] symmetric tilt boundary", "disorientation_deg": 38.9, "guest": "C", "series": ["The resistance that guests add to the Σ9 (114)[1-10] symmetric tilt boundary of Mo (bcc)", "The resistance that C adds to conductors' grain boundaries"], "method": "Landauer transmission at zero bias between two semi-infinite perfect crystals, from plane-wave PAW DFT in our DFT code, in r²SCAN, PBEsol and LAK (the meta-GGA of Lebeda, Aschebrock and Kümmel), all on one structure. The junction's potential comes from a slab of 67 atoms, with about 15 Å or more of each crystal, k-points that span 38 Å or more, a Gaussian smearing of 0.1 eV and no search for lower electronic states. The program then solved that slab again with Fermi–Dirac occupations at 300 K, on k-points that it chose for an error of 1% in the resistance (512 inequivalent ones in r²SCAN, where the table of runs counts the first run's). Each crystal's potential comes from a bulk run of its own. The plane waves fade out smoothly around 450 eV in r²SCAN, 390 eV in PBEsol and 570 eV in LAK. The conductance per area, G, is averaged over the electrons' energies at 300 K, with the atoms at rest, and is summed over 1,397 inequivalent k-points in r²SCAN, which the program refined. With G₁ and G₂ the perfect crystals' ballistic conductances, the specific resistance is 1/G − (1/G₁ + 1/G₂)/2, a formula that takes the arriving electrons' directions to be randomised. 1 fΩ m² is 10⁻¹⁵ Ω m². Those sizes and methods are of the cell with 4.75 guests per nm². The clean boundary has the same cutoffs, in its own repeat.", "structure_found_by": "The clean boundary is flat, ordered and at 0 K. 4,079 trials on interatomic potentials, ranked by the learned potential PET-MAD, proposed its forms. r²SCAN relaxed the best in a periodic bicrystal, whose boundaries are about 14 Å apart, and this is the lowest that ended soundly, or the simplest that ties with it. It was then set between two perfect crystals at r²SCAN's lattice, which were held at the offset of that bicrystal's grains, and r²SCAN relaxed the 20 Å between them again, in a slab with about 7 Å or more of each. At 1.19 guests per nm², a learned potential proposed the guest's sites, r²SCAN relaxed 11 of them, and the lowest sound one was taken. Each denser cell starts from that site in a smaller repeat, with no new search, so it needn't be the lowest form at its coverage, and whether it would form wasn't calculated. Every cell was relaxed as a bicrystal with guests at one of its two boundaries, whose grains could part and slide, and then between perfect crystals as the clean one was. The guests are an ordered array, and not a random one. The dilute guest had no moment over 0.1 μB, so no cell has spin.", "tests": "On 15 ordered grain boundaries in 11 conductors, 25 Å of each crystal in the slab changed the resistance by at most 0.5%. Relaxing a region about 10 Å thicker around each of those boundaries changed its resistance by at most 2%. As a second code, SIESTA with TBtrans repeated 200 of our smaller ordered boundaries in PBEsol, on the same structures and by the same formula. Of those, 95 had a guest, and 183 were drawn at random. It gave no result on 2 more. Our DFT code's whole resistance differed from SIESTA's by a median 1.3%, and by at most 20%. In seven null tests, in which the guest was the host's own atom in a shaken supercell, the resistance came within 1.5% of the clean boundary's, and our margin for a real change is twice that. Without the refined run, what the guests add in the main method moved by a median 0.2% of the clean boundary's resistance, and by at most 3%, in 51 cells of 19 cases. A null test at copper's coherent twin was then 3.6% off, so without that run the margin is 7% at a boundary that reflects under a tenth.", "lab_check": "We found no usable measurement of what a known amount of an impurity adds to a boundary's resistance. On elemental metals' clean boundaries this method missed its lab check, as in earlier studies, since real polycrystals resisted up to several times as much.", "the_dilute_site": {"about": "In r²SCAN, PBEsol and RPBE, on r²SCAN's structures, scaled to each method's lattice, at a fixed length and at 0 K. A negative energy favours the boundary over the guest's lowest site in the bulk. In 20 tests, twice the area moved such an energy by about 0.04 eV on average (3 to 6% of the mean size), and by 0.2 eV at most. The lab check above isn't of these energies.", "sort": "an added atom", "distance_from_the_boundary's_plane_A": 0.1, "segregation_energy_eV": {"r²SCAN": -2.74, "PBEsol": -2.77, "RPBE": -2.5}}, "by_coverage": [{"guests_per_nm2": 1.19, "guests'_spacing_along_their_rows_and_between_those_A": [8.9, 9.4], "results": {"r²SCAN": {"specific_resistance_fOhm_m2": 0.876, "conductance_per_fOhm_m2": 0.5919, "perfect_crystal's_ballistic_conductance_per_fOhm_m2": 1.23, "percent_of_channels_reflected": 51.9, "program's_estimate_of_the_k_sum's_error_in_the_conductance_percent": 0.8}, "PBEsol": {"specific_resistance_fOhm_m2": 0.828, "conductance_per_fOhm_m2": 0.619, "perfect_crystal's_ballistic_conductance_per_fOhm_m2": 1.27, "percent_of_channels_reflected": 51.3, "program's_estimate_of_the_k_sum's_error_in_the_conductance_percent": 0.8}, "LAK": {"specific_resistance_fOhm_m2": 0.935, "conductance_per_fOhm_m2": 0.5622, "perfect_crystal's_ballistic_conductance_per_fOhm_m2": 1.19, "percent_of_channels_reflected": 52.6, "program's_estimate_of_the_k_sum's_error_in_the_conductance_percent": 0.9}}, "clean_boundary's_specific_resistance_fOhm_m2": {"r²SCAN": 0.891, "PBEsol": 0.841, "LAK": 0.956}, "added_resistance_fOhm_m2": {"r²SCAN": -0.015, "PBEsol": -0.013, "LAK": -0.021}, "added_as_percent_of_the_clean": {"r²SCAN": -2, "PBEsol": -2, "LAK": -2}, "agreement": "The change is within our margin of 3% in every method.", "in_r²SCAN": {"guest's_neighbours_within_1.25_times_its_shortest_bonds_A": {"Mo": [2.15, 2.15, 2.23, 2.24, 2.25, 2.26, 2.29]}, "widening_over_the_clean_boundary_A": 0.05, "grains'_slide_from_the_start_A": 0.11, "largest_change_in_a_distance_under_3.5_A_from_the_start_A": 0.23, "guest's_Bader_charge_e": -1.54}}, {"guests_per_nm2": 2.37, "guests'_spacing_along_their_rows_and_between_those_A": [5.2, 8.1], "doubts": ["Some of these results are doubtful; see the notes after them."], "results": {"r²SCAN": {"specific_resistance_fOhm_m2": 0.975, "conductance_per_fOhm_m2": 0.5591, "perfect_crystal's_ballistic_conductance_per_fOhm_m2": 1.23, "percent_of_channels_reflected": 54.5, "program's_estimate_of_the_k_sum's_error_in_the_conductance_percent": 0.8}, "PBEsol": {"specific_resistance_fOhm_m2": 0.921, "conductance_per_fOhm_m2": 0.5849, "perfect_crystal's_ballistic_conductance_per_fOhm_m2": 1.27, "percent_of_channels_reflected": 53.8, "program's_estimate_of_the_k_sum's_error_in_the_conductance_percent": 0.8}, "LAK": {"specific_resistance_fOhm_m2": 1.05, "conductance_per_fOhm_m2": 0.528, "perfect_crystal's_ballistic_conductance_per_fOhm_m2": 1.19, "percent_of_channels_reflected": 55.4, "program's_estimate_of_the_k_sum's_error_in_the_conductance_percent": 0.8}}, "clean_boundary's_specific_resistance_fOhm_m2": {"r²SCAN": 0.891, "PBEsol": 0.841, "LAK": 0.956}, "added_resistance_fOhm_m2": {"r²SCAN": 0.084, "PBEsol": 0.079, "LAK": 0.094}, "added_as_percent_of_the_clean": {"r²SCAN": 9, "PBEsol": 9, "LAK": 10}, "agreement": "All 3 methods with a value have it raise the resistance, by 9% to 10%.", "in_r²SCAN": {"guest's_neighbours_within_1.25_times_its_shortest_bonds_A": {"Mo": [2.16, 2.17, 2.21, 2.25, 2.25, 2.26, 2.26]}, "widening_over_the_clean_boundary_A": 0.1, "grains'_slide_from_the_start_A": 0.11, "largest_change_in_a_distance_under_3.5_A_from_the_start_A": 0.13, "guest's_Bader_charge_e": -1.53}, "notes_on_the_results": {"doubts": ["In LAK: the program didn't reach its target for the k-points."]}}, {"guests_per_nm2": 4.75, "guests'_spacing_along_their_rows_and_between_those_A": [4.5, 4.7], "results": {"r²SCAN": {"specific_resistance_fOhm_m2": 1.13, "conductance_per_fOhm_m2": 0.5151, "perfect_crystal's_ballistic_conductance_per_fOhm_m2": 1.23, "percent_of_channels_reflected": 58.1, "program's_estimate_of_the_k_sum's_error_in_the_conductance_percent": 0.8}, "PBEsol": {"specific_resistance_fOhm_m2": 1.08, "conductance_per_fOhm_m2": 0.5346, "perfect_crystal's_ballistic_conductance_per_fOhm_m2": 1.27, "percent_of_channels_reflected": 57.8, "program's_estimate_of_the_k_sum's_error_in_the_conductance_percent": 0.8}, "LAK": {"specific_resistance_fOhm_m2": 1.18, "conductance_per_fOhm_m2": 0.4937, "perfect_crystal's_ballistic_conductance_per_fOhm_m2": 1.18, "percent_of_channels_reflected": 58.3, "program's_estimate_of_the_k_sum's_error_in_the_conductance_percent": 0.7}}, "clean_boundary's_specific_resistance_fOhm_m2": {"r²SCAN": 0.891, "PBEsol": 0.841, "LAK": 0.956}, "added_resistance_fOhm_m2": {"r²SCAN": 0.237, "PBEsol": 0.24, "LAK": 0.224}, "added_as_percent_of_the_clean": {"r²SCAN": 27, "PBEsol": 29, "LAK": 23}, "agreement": "All 3 methods with a value have it raise the resistance, by 23% to 29%.", "in_r²SCAN": {"guest's_neighbours_within_1.25_times_its_shortest_bonds_A": {"Mo": [2.18, 2.23, 2.23, 2.24, 2.24, 2.27, 2.27]}, "widening_over_the_clean_boundary_A": 0.15, "grains'_slide_from_the_start_A": 0.1, "largest_change_in_a_distance_under_3.5_A_from_the_start_A": 0.28, "guest's_Bader_charge_e": -1.55}}], "the_boundary": {"about": "In r²SCAN, for the clean boundary in the periodic bicrystal. A bond joins atoms within 3.8 Å. An atom is disturbed if its neighbours lie, as a root mean square, over a tenth of the shortest bond from their places in either grain.", "lattice_constants_A": [3.151, 3.151, 3.151], "energy_J_m2": 2.092, "excess_volume_A3_per_A2": 0.28, "repeat's_area_A2": 21.1, "the_boundary's_plane_is": "no mirror or glide plane", "disturbed_atoms_per_nm2": 28.5, "net_bonds_missing_per_nm2": 14.2, "shortest_distances_A": {"bicrystal": {"Mo–Mo": 2.55}, "bulk": {"Mo–Mo": 2.73}}}, "structure_at_4.75_guests_per_nm2": {"guest's_place_among_the_atoms_between_counted_from_0": 14, "repeat_in_the_plane_A": [[4.4559, 0.0, 0.0], [-2.2279, 4.7262, 0.0]], "lower_crystal": {"fills_the_heights_below_A": 3.946, "vectors_A": [[-4.4559, 0.0, 0.0], [-2.2279, -4.7262, 0.0], [2.2279, 2.1005, 0.7426]], "atoms_A": [["Mo", -1.114, 3.737, 6.545]]}, "atoms_between_A": [["Mo", 3.342, 2.155, 4.315], ["Mo", 1.114, 4.252, 5.049], ["Mo", 1.114, 1.625, 5.797], ["Mo", -1.114, 3.725, 6.538], ["Mo", 3.342, 1.096, 7.301], ["Mo", 1.114, 3.2, 8.022], ["Mo", 1.114, 0.573, 8.763], ["Mo", -1.114, 2.667, 9.507], ["Mo", 3.342, 0.026, 10.263], ["Mo", 1.114, 2.167, 10.985], ["Mo", -1.114, 4.228, 11.674], ["Mo", 3.341, 1.679, 12.457], ["Mo", 1.114, 3.639, 13.805], ["Mo", 1.114, 0.913, 13.805], ["C", -1.114, 3.458, 13.805], ["Mo", 3.341, 1.677, 15.153], ["Mo", -1.115, 4.225, 15.936], ["Mo", 1.113, 2.164, 16.626], ["Mo", 3.341, 0.022, 17.347], ["Mo", -1.115, 2.662, 18.103], ["Mo", 1.113, 0.567, 18.848], ["Mo", 1.113, 3.194, 19.589], ["Mo", 3.341, 1.089, 20.309], ["Mo", -1.115, 3.717, 21.072], ["Mo", 1.113, 1.616, 21.814], ["Mo", 1.113, 4.242, 22.561], ["Mo", 3.341, 2.144, 23.296]], "upper_crystal": {"fills_the_heights_above_A": 23.665, "vectors_A": [[4.4559, 0.0, 0.0], [2.2279, 4.7262, 0.0], [-2.2279, -2.1005, 0.7426]], "atoms_A": [["Mo", 3.341, 1.099, 20.323]]}}, "run_times": ["r²SCAN relaxation between two leads, in our DFT code, 2 runs (44 to 45 atoms): 60 to 80 s each on 16 vCPUs (AMD EPYC).", "r²SCAN relaxation of a bicrystal and its third vector, in our DFT code, 2 runs (144 to 145 atoms): 19 s each on one H200.", "r²SCAN relaxation between two leads, in our DFT code, 2 runs (89 to 177 atoms): 14 to 22 s each on one H200.", "r²SCAN transmission in our DFT code, 2 runs (133 to 265 atoms): 376 to 1,849 s each on one H200.", "PBEsol transmission in our DFT code, 2 runs (133 to 265 atoms): 329 to 628 s each on one H200.", "LAK transmission in our DFT code, 2 runs (133 to 265 atoms): 244 to 2,368 s each on one H200.", "r²SCAN transmission in our DFT code, 2 runs (66 to 67 atoms): 4,956 to 11,544 s each on 32 vCPUs (AMD EPYC).", "PBEsol transmission in our DFT code, 2 runs (66 to 67 atoms): 2,853 to 5,771 s each on 32 vCPUs (AMD EPYC).", "LAK transmission in our DFT code, 2 runs (66 to 67 atoms): 8,804 to 30,447 s each on 32 vCPUs (AMD EPYC).", "r²SCAN relaxation of a bicrystal and its third vector, in our DFT code, 4 runs (36 to 73 atoms): 40 to 121 s each on 16 vCPUs (AMD EPYC)."]}